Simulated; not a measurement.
{"formula": "GaAl4Sb5", "space_group": "Imm2", "property": "pair of antisites", "of": {"defect": "Al and Ga on each other's sites", "charge": 0}, "method": {"name": "r²SCAN+rVV10 supercell, relaxed in a fixed cell", "program": "dft", "known_error": "It wasn't checked against measurement; in our tests larger cells changed it by up to 0.52 eV, and may change it by more where the two atoms aren't neighbours or leave their sites."}, "notes": ["Two nearby atoms of unlike elements, from among Al, Ga and Sb, were exchanged in a supercell of 60 atoms that repeats every 13.0 Å, and all atoms were relaxed in the fixed cell.", "Only the neutral defect was calculated, though in a crystal with a gap a charged one may cost less.", "An element's sites are numbered in the order in which the structure lists them.", "The values leave out spin–orbit coupling.", "The remaining notes are on the crystal's structure and ground state.", "The gap in r²SCAN+rVV10 is typically 20 to 30% too narrow, by our tests.", "With spin–orbit coupling a gap in r²SCAN+rVV10 is usually too narrow, so it needn't be nearer the real one than the gap without."], "structure": {"cell": {"a": 4.35, "b": 21.729, "c": 6.142}, "sites": [["Ga", "2a", 0, 0, 0], ["Al", "4d", 0, 0.1996, 0.0005], ["Al", "4d", 0, 0.4004, 0.0001], ["Sb", "2b", 0, 0.5, 0.7476], ["Sb", "4d", 0, 0.0994, 0.7503], ["Sb", "4d", 0, 0.2999, 0.7506]], "relaxed_in": "r²SCAN+rVV10", "starting_structure": "a calculated one from the Materials Project"}, "values": {"energy_to_exchange_two_nearby_atoms_eV": 0.0}, "ground_state": {"method": "r²SCAN+rVV10", "program": "dft", "energy_above_hull_meV_per_atom": 1, "magnetic_order": "none"}, "notes_on_the_results": {"notes": ["The cheapest pair is Al2–Ga (4.34 Å), whose exchange takes 0.00 eV.", "The mean distance to the atoms that were nearest to each site goes from 2.66 to 2.65 Å with Ga on Al2's site (4 Sb) and from 2.65 to 2.66 Å with Al on Ga's site (4 Sb).", "The crystal's gap in r²SCAN+rVV10 is 1.28 eV, and the swap leaves no level deep in it, and no free electrons or holes.", "A learned potential (PET-OMat) gave DFT its first guesses, and found no other low minimum by pushing the atoms around this pair, leaving aside any in which it goes back. Also relaxed: Al1–Ga (4.34 Å), 0.01 eV higher. Further pairs were relaxed only with that potential, which puts Ga–Sb1 (2.65 Å), Ga–Sb2 (2.65 Å), Al2–Sb1 (2.66 Å) and 6 more higher, though it can misrank them."]}, "run_times": {"this_property": ["The learned potential PET-OMat, relaxations of a supercell with an antisite pair (60 atoms, 11 defect positions): 30 s on 16 vCPUs (AMD EPYC).", "r²SCAN+rVV10 relaxation in a fixed cell, 3 runs (60 atoms, 8 k-points, 4 steps): 31 to 36 s each on 16 vCPUs (AMD EPYC), summing to 1.7 min.", "r²SCAN+rVV10 single point, 6 runs (60 atoms, 8 k-points): from 23 s to 60 s (spin-polarised) on 16 vCPUs (AMD EPYC), summing to 4.3 min.", "r²SCAN+rVV10 single point, 2 runs (10 atoms, 48 k-points): 9 to 13 s each on 4 vCPUs (Intel Xeon).", "Together these used 1.7 vCPU-hours.", "Its runs, timed or not, include those on the perfect crystal."]}}